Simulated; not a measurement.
{"formula": "FrKH2", "space_group": "R-3m", "property": "electric field gradients and quadrupole couplings", "method": {"name": "r²SCAN+rVV10", "program": "dft", "known_error": "In our tests on 74 crystals, 83 quadrupole couplings of various elements lay typically 10% from the measured ones, and within 25% four times in five, though small ones can be far off."}, "notes": ["The gradients are for atoms at rest. Vzz is the tensor's principal value of largest size. A coupling is the size of eQVzz/h, for the isotope's tabulated quadrupole moment Q (Stone, IAEA, INDC(NDS)-0833, 2021).", "We haven't compared a gradient at Fr with measurement, so the known error doesn't cover it.", "Our tests had no ²H.", "The values leave out spin–orbit coupling.", "The remaining notes are on the crystal's structure and ground state.", "Nearly all the compounds of Fr from which the hull is built are copies of like elements' compounds, so a missing competing phase is likelier than usual.", "The gap in r²SCAN+rVV10 is typically 20 to 30% too narrow, by our tests."], "values": {"sites": {"Fr": {"Vzz_1e21_V_per_m2": -22.2, "asymmetry": 0.0}, "K": {"Vzz_1e21_V_per_m2": 1.41, "asymmetry": 0.0, "Vzz_axis": "along c", "isotope": "39K", "quadrupole_coupling_size_MHz": 2.05, "highest_NQR_line_MHz": 1.02}, "H": {"Vzz_1e21_V_per_m2": 0.0}}}, "structure": {"cell": {"a": 4.228, "c": 21.177}, "sites": [["Fr", "3a", 0, 0, 0], ["K", "3b", 0, 0, 0.5], ["H", "6c", 0, 0, 0.2388]], "relaxed_in": "r²SCAN+rVV10", "starting_structure": "a guess, made by putting other elements into another crystal's structure, with its cell estimated from like compounds, by learned potentials and a fit to DFT's volumes"}, "ground_state": {"method": "r²SCAN+rVV10", "program": "dft", "energy_above_hull_meV_per_atom": 23, "magnetic_order": "none"}, "notes_on_the_results": {"notes": ["At H, Vzz is under 0.005 in size, and is counted as zero."]}, "run_times": {"this_property": ["r²SCAN+rVV10 single point with electric field gradients (4 atoms, 392 k-points): 9 s on 4 vCPUs (Intel Xeon)."]}}